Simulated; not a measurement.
{"formula": "Al5C3N", "space_group": "P6_3/mmc", "property": "Seebeck coefficient against doping and temperature", "of": {"carriers": "electrons"}, "method": {"name": "Boltzmann equation at a constant relaxation time, on HSE06's bands with spin–orbit coupling, as our own script fitted them to its levels and r²SCAN's", "program": "The DFT code and BoltzTraP2 26.3.1"}, "notes": ["BoltzTraP2 interpolated the bands from 88 k-points that symmetry leaves distinct, and misses further points near the edges by about 3 meV.", "Each mass is that of one parabolic band with as many electrons and the same conductivity or Seebeck coefficient.", "The values without an axis are for grains of all orientations side by side.", "While one sign of carrier conducts, the coefficient depends on how the relaxation time changes with energy, and not on its length. The second set of values has scattering in proportion to the density of states, which in doped crystals missed measurements by more, nearly always falling short, and sometimes had the wrong sign.", "The highest power factor is sought among the dopings of 10¹⁷ to 10²¹ per cm³ that give the coefficient the carriers' own sign, and leave the Fermi level within 0.5 eV of the gap.", "Doping only moves the Fermi level in the static crystal's bands, which is crude at 10²¹ per cm³. Phonon drag and polarons are left out, and whether the crystal can be so doped or so heated isn't calculated.", "The remaining notes are on the crystal's structure and ground state.", "A measured crystal that otherwise matches it is reported with a distortion to a lower symmetry, which the calculated one lacks.", "The gap in r²SCAN is typically 20 to 30% too narrow, by our tests."], "caution": "Some of these results are doubtful; see the notes after them.", "structure": {"cell": {"a": 3.328, "c": 20.806}, "sites": [["Al", "2c", "1/3", "2/3", 0.25], ["Al", "4e", 0, 0, 0.1541], ["Al", "4f", "1/3", "2/3", 0.0479], ["C", "2a", 0, 0, 0], ["C", "4f", "1/3", "2/3", 0.14], ["N", "2b", 0, 0, 0.25]], "relaxed_in": "r²SCAN", "starting_structure": "a measured one from the Crystallography Open Database"}, "values": {"net_doping_per_cm3": [1e+18, 1e+19, 1e+20, 1e+21], "seebeck_coefficient_microvolt_per_K": {"300 K": [-468, -274, -109, -27], "600 K": [-565, -368, -183, -53], "900 K": [-621, -423, -232, -75]}, "seebeck_coefficient_with_scattering_by_density_of_states_microvolt_per_K": {"300 K": [-413, -222, -70, -23], "600 K": [-505, -309, -130, -41], "900 K": [-562, -365, -178, -56]}, "seebeck_coefficient_by_axis_microvolt_per_K": {"a": {"300 K": [-470, -276, -112, -29], "600 K": [-571, -374, -190, -55], "900 K": [-629, -431, -240, -78]}, "c": {"300 K": [-460, -266, -96, -8], "600 K": [-538, -341, -150, -16], "900 K": [-579, -380, -186, -29]}}, "conductivity_over_relaxation_time_1e18_per_ohm_m_s": {"300 K": [0.079, 0.78, 7.6, 60], "600 K": [0.075, 0.74, 7.2, 60], "900 K": [0.07, 0.7, 6.9, 58]}, "conductivity_over_relaxation_time_by_axis_1e18_per_ohm_m_s": {"a": {"300 K": [0.094, 0.93, 9.2, 84], "600 K": [0.091, 0.91, 9.0, 83], "900 K": [0.089, 0.89, 8.8, 81]}, "c": {"300 K": [0.049, 0.48, 4.4, 13], "600 K": [0.041, 0.41, 3.6, 13], "900 K": [0.033, 0.33, 2.9, 13]}}, "fermi_level_above_the_conduction_band_bottom_eV": {"300 K": [-0.08, -0.01, 0.09, 0.36], "600 K": [-0.21, -0.09, 0.06, 0.36], "900 K": [-0.37, -0.18, 0.01, 0.35]}, "conductivity_mass_in_electron_masses": {"300 K": [0.36, 0.36, 0.37, 0.47], "600 K": [0.38, 0.38, 0.39, 0.47], "900 K": [0.4, 0.4, 0.41, 0.49]}, "seebeck_mass_in_electron_masses": {"300 K": [0.82, 0.83, 0.86, 0.9], "600 K": [0.87, 0.87, 0.89, 0.89], "900 K": [0.89, 0.9, 0.91, 0.86]}, "highest_power_factor_over_relaxation_time_1e10_W_per_m_K2_s": {"300 K": 9.1, "600 K": 26, "900 K": 45}, "doping_at_that_power_factor_per_cm3": {"300 K": 7e+19, "600 K": 2e+20, "900 K": 3e+20}, "seebeck_coefficient_at_that_power_factor_microvolt_per_K": {"300 K": -127, "600 K": -128, "900 K": -147}, "gap_of_these_bands_eV": 2.31}, "ground_state": {"method": "r²SCAN", "program": "dft", "energy_above_hull_meV_per_atom": 47, "magnetic_order": "none"}, "notes_on_the_results": {"notes": ["The bands are r²SCAN's, corrected by a fit to HSE06's own levels at 46 k-points. Near the edges the fit misses a point that is left out of it by about 2 meV, on average.", "The bands have a gap of 2.31 eV, against a gap of 1.84 eV in r²SCAN with spin–orbit coupling.", "Within 0.3 eV of their bottom, the conduction bands have minima at M (3 valleys). Valleys with a barrier of under 15 meV between them count as one.", "The remaining notes are on the crystal's structure and ground state.", "The crystal's relaxation began in space group P6_3mc with 18 atoms in the primitive cell, and ended within 0.03 Å of the higher symmetry of space group P6_3/mmc."], "on_the_method": {"known_error": "In our only tests with gaps over 1 eV in r²SCAN, on three oxides and TiCoSb, whose gaps reach 2.2 eV, it fell short of all 14 measured coefficients, typically by a third."}}, "run_times": {"this_property": ["r²SCAN+SOC single point with band energies, 6 runs (18 atoms, 98 k-points): from 10 s (bands at 7 k-points) to 28 s (bands at 57 k-points) on 16 vCPUs (AMD EPYC), summing to 99 s.", "Gaussian-process model of a hybrid's correction to the bands, 3 runs: 1 to 2 s each on 4 vCPUs (AMD EPYC), summing to 5 s.", "HSE06+SOC single point with band energies, 2 runs (18 atoms, 36 k-points, light settings): 2.4 min (bands at 17 k-points) and 2.6 min (bands at 22 k-points) on 16 vCPUs (AMD EPYC).", "BoltzTraP2, band interpolation and Boltzmann transport (18 atoms, 16 bands, 88 irreducible k-points): 5 s on 4 vCPUs (AMD EPYC).", "BoltzTraP2, band interpolation and search for valleys (18 atoms, 16 bands, 88 irreducible k-points): 4 s on 4 vCPUs (AMD EPYC).", "Together these used 1.8 vCPU-hours."]}}